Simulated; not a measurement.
{"formula": "K2TeO3", "space_group": "P-3", "property": "point defect", "of": {"defect": "O vacancy"}, "method": {"name": "HSE06 supercell at one k-point, with the atoms held where r²SCAN left them after a search in PBEsol, and corrected for its size", "program": "VASP 6.6.1, with our DFT code for the band gap and the permittivities, and pydefect 0.10.1 for the correction", "known_error": "Seven anion vacancies' levels were 0.5 eV from measured ones on average."}, "notes": ["Charges from +2 to −2 were calculated, in a supercell of 72 atoms whose images lie 10.9 Å apart. There, at one mean-value k-point, away from Γ, VASP relaxed ten defect structures with PBEsol, and then, with r²SCAN, the best at each charge that the defect held. A relaxation stops, often at its first step in the second functional, once it is predicted to gain under 4 meV more in the first or 8 meV in the second, and that gain is counted. One that runs out of steps may have up to 50 meV left. The size correction (after Kumagai and Oba) uses a static permittivity of 5.6 to 7.1 by axis.", "Only the nearest neighbours are listed, so longer bonds may be left out.", "The remaining notes are on the crystal's structure and ground state.", "The gap in r²SCAN is typically 20 to 30% too narrow, by our tests."], "caution": "Some of these results are doubtful; see the notes after them.", "structure": {"cell": {"a": 6.293, "c": 7.045}, "sites": [["K", "1a", 0, 0, 0], ["K", "1b", 0, 0, 0.5], ["K", "2d", "1/3", "2/3", 0.1211], ["Te", "2d", "1/3", "2/3", 0.6419], ["O", "6g", 0.1058, 0.3792, 0.7635]], "relaxed_in": "r²SCAN", "starting_structure": "a measured one from the Crystallography Open Database"}, "values": {"host_band_gap_eV": 4.76, "stable_charges": [2, 1, 0, -1], "transition_levels": [{"charges": "+2/+1", "above_valence_band_eV": 1.89, "below_conduction_band_eV": 2.87}, {"charges": "+1/0", "above_valence_band_eV": 1.94, "below_conduction_band_eV": 2.82}, {"charges": "0/-1", "above_valence_band_eV": 4.6, "below_conduction_band_eV": 0.15}]}, "ground_state": {"method": "r²SCAN", "program": "our DFT code", "energy_above_hull_meV_per_atom": 0, "magnetic_order": "none"}, "notes_on_the_results": {"notes": ["VASP then ran HSE06 on five of the defect's structures and on the perfect cell, with the atoms held. Those are the states that were stable in r²SCAN or might become so, and the hybrid hasn't tested any other charge. The valence-band top is the perfect cell's highest level, moved by r²SCAN's step from its k-point to the true top, and the gap of 4.8 eV is HSE06's by our DFT code. These values leave out spin–orbit coupling, which hardly changes the ground state's gap.", "As the Fermi level rises through the gap, the defect's charge goes from +2 to +1, then 0, then −1. (+2/+1) lies 1.89 eV above the valence-band top and 2.87 eV below the conduction-band bottom. (+1/0) lies 1.94 eV above the valence-band top and 2.82 eV below the conduction-band bottom. (0/−1) lies 4.60 eV above the valence-band top and 0.15 eV below the conduction-band bottom.", "Counting from the valence-band top, the study from r²SCAN's energies, in the same gap, has (+2/+1) at 1.71 eV; (+1/0) at 1.98 eV; (0/−1) at 4.42 eV.", "At a charge of +2, one O atom nearby moves 1.5 Å, to lie between two empty sites, and then has 2 Te at 2.01 Å and 2 K at 2.79 to 2.86 Å, while one other O atom moves 0.9 Å away from the site. At a charge of +1, with one unpaired electron and 94% of the atoms' spin on one Te and two O, its nearest Te (at first 1.86 Å away) moves about 0.05 Å outwards. At a charge of 0, its nearest Te (at first 1.86 Å away) moves about 0.1 Å inwards. At a charge of −1, with one unpaired electron and 64% of the atoms' spin on one Te and two O, its nearest Te (at first 1.86 Å away) moves about 0.25 Å inwards.", "At a charge of +2, HSE06 leaves a force of 0.8 eV/Å, net of any in the perfect cell, on an atom, so that state might gain up to some tenths of an eV by relaxing.", "The charge +1 is stable by only 0.03 eV, which is within this method's error, so it may not be stable at all. In the study in r²SCAN, the last electron at a charge of −1 is bound hardly more deeply, if at all, than one that traps itself in the perfect crystal, which gains 0.63 eV with its self-interaction avoided. So it may belong or pass to the host, and that charge may not be stable. HSE06 often makes so wide a gap too narrow, by a few tenths of an eV or, in the widest, by over 2 eV, so levels may lie further from one edge or both than is given, and one just inside the true gap may be missed.", "Another form of this crystal is 3 meV per atom lower, so this one may be unstable to a distortion that this supercell can't hold."]}, "run_times": {"this_property": ["Our DFT code, r²SCAN single point (12 atoms, 4×4×4 k-mesh): 8 s on 4 vCPUs (AMD EPYC).", "Our DFT code, HSE06 single point with band energies (12 atoms, 3×3×3 k-mesh, bands at 3 k-points): 43 s on 16 vCPUs (AMD EPYC).", "Our DFT code, r²SCAN single point with band energies (12 atoms, 81 k-points, bands at 4 k-points): 9 s on 4 vCPUs (AMD EPYC).", "Our DFT code, r²SCAN DFPT Γ-point phonons, permittivity and Born charges with their ground state (12 atoms, 4×4×4 k-mesh, further k-points of its own for the field's response): 24 s on 16 vCPUs (AMD EPYC).", "pydefect, finite-size charge corrections, 16 runs: 2 to 3 s each on 4 vCPUs, summing to 36 s.", "Its runs, timed or not, include those on the perfect crystal, and the semilocal search for the defect's structures."]}}